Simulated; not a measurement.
{"formula": "YPt3Si2", "space_group": "C2/m", "property": "relaxed structure and formation energy", "method": {"name": "r²SCAN", "program": "our DFT code", "known_error": "On alloys and other crystals with few anions or none in our tests, it missed measured formation enthalpies by 0.05 eV per atom and volumes by 1.5% on average. Its competing phases and elements may have used any of our builds. Put on one zero, their energies agreed within 0.13 meV per atom in nine of ten, but about one magnetic run in fifty ended in another state."}, "notes": ["A learned potential took the relaxation's first steps, and DFT finished it. No distortion of lower symmetry was looked for, except any that an order of spins or orbitals brings, so the crystal may be unstable against one.", "The values with spin–orbit coupling rest on a further run, with no atom moved. All the others leave it out. In our tests on six compounds, our DFT code and VASP differed by 0.01 eV per atom on average in the coupling's effect on the formation energy.", "The hull is built from a list of measured and predicted phases of these elements, in the same method. Most of those were relaxed by a learned potential and then loosely by DFT, which in a few left the potential's cell as it was.", "In our tests the cohesive energies of 22 transition metals missed by 0.4 eV per atom on average, and a compound carries its elements' errors in proportion.", "The states at the Fermi level are averaged over about 0.1 eV.", "A label such as Y1 counts that element's sites, in the structure's order.", "The formation energy is relative to hcp Y (ferromagnetic in r²SCAN, unlike the real metal; the moments lower that metal by about 40 meV per Y atom), fcc Pt and diamond Si.", "Our list of phases has no other structure of this formula, so none was compared."], "values": {"formation_energy_eV_per_atom": -1.109, "energy_above_hull_meV_per_atom": 5, "cohesive_energy_eV_per_atom": 6.19, "band_gap_eV": 0.0, "states_at_fermi_level_per_eV_per_atom": 0.46, "unenhanced_sommerfeld_coefficient_mJ_per_K2_per_mol_of_atoms": 1.09, "density_g_per_cm3": 12.08, "volume_Å3_per_atom": 16.73, "magnetic_order": "none", "formation_energy_with_spin_orbit_eV_per_atom": -1.086, "band_gap_with_spin_orbit_eV": 0.0, "states_at_fermi_level_with_spin_orbit_per_eV_per_atom": 0.46, "dimensions_of_bonding": 3, "is_polar": false, "nearest_neighbours_Å": {"Pt–Si": 2.33, "Y–Si": 3.01, "Y–Pt": 3.03}, "neighbours": {"Y1": "6 Pt (4 at 3.03 and 2 at 3.10 Å) and 6 Si (2 at 3.11 and 4 at 3.15 Å)", "Y2": "6 Si (2 at 3.01, 2 at 3.07 and 2 at 3.17 Å) and 10 Pt at 3.05 to 3.52 Å", "Pt1": "4 Si (2 at 2.43 and 2 at 2.62 Å), 4 Pt at 2.81 Å and 4 Y at 3.28 Å", "Pt2 and Pt3": "4 Si at 2.33 to 2.60 Å, 5 Pt at 2.81 to 2.91 Å and 3 Y (2 at 3.05 to 3.10 and 1 at 3.52 Å)", "Pt4": "4 Si (1 at 2.36, 1 at 2.40 and 2 at 2.62 Å), 3 Pt (1 at 2.77 and 2 at 3.07 Å) and 2 Y at 3.19 Å", "Pt5": "4 Si (1 at 2.44, 2 at 2.53 and 1 at 2.66 Å), 5 Pt (1 at 2.77 and 4 at 2.91 Å) and 3 Y (2 at 3.03 and 1 at 3.48 Å)", "Si1": "6 Pt at 2.40 to 2.62 Å and 3 Y (1 at 3.11 and 2 at 3.17 Å)", "Si2": "7 Pt at 2.33 to 2.60 Å, 1 Si at 3.01 Å and 2 Y at 3.07 Å", "Si3": "5 Pt at 2.36 to 2.66 Å, 4 Y (2 at 3.01 and 2 at 3.15 Å) and 1 Si at 3.01 Å"}, "shortest_distances_of_other_pairs_Å": {"Y–Y": 3.96}, "lowest_mixture_of_other_formulas": [{"formula": "Y2Pt7Si4", "space_group": "Pnma", "share_of_atoms": 0.722, "formation_energy_eV_per_atom": -1.094, "structure_is_by_analogy": true}, {"formula": "YPt2Si2", "space_group": "P4/nmm", "share_of_atoms": 0.278, "formation_energy_eV_per_atom": -1.167, "structure_is_from": "the Materials Project"}], "energy_above_that_mixture_meV_per_atom": 5}, "structure": {"cell": {"a": 16.132, "b": 3.957, "c": 9.886, "beta": 107.43}, "sites": [["Y", "2a", 0, 0, 0], ["Y", "4i", 0.1529, 0, 0.6906], ["Pt", "2d", 0, 0.5, 0.5], ["Pt", "4i", 0.0393, 0, 0.3266], ["Pt", "4i", 0.225, 0, 0.3883], ["Pt", "4i", 0.3258, 0, 0.0487], ["Pt", "4i", 0.3788, 0, 0.8066], ["Si", "4i", 0.201, 0, 0.1327], ["Si", "4i", 0.3626, 0, 0.553], ["Si", "4i", 0.4629, 0, 0.2235]], "relaxed_in": "r²SCAN", "before_relaxation": {"source": "a calculated one from the Alexandria database", "space_group": "C2/m", "cell": {"a": 16.255, "b": 3.974, "c": 9.943, "beta": 107.44}, "sites": [["Y", "2a", 0, 0, 0], ["Y", "4i", 0.1526, 0, 0.6897], ["Pt", "2d", 0, 0.5, 0.5], ["Pt", "4i", 0.0389, 0, 0.326], ["Pt", "4i", 0.2245, 0, 0.3887], ["Pt", "4i", 0.3254, 0, 0.0486], ["Pt", "4i", 0.3783, 0, 0.8063], ["Si", "4i", 0.2007, 0, 0.1326], ["Si", "4i", 0.3627, 0, 0.5519], ["Si", "4i", 0.4623, 0, 0.2227]]}}, "notes_on_the_results": {"notes": ["The relaxed crystal is itself among the listed phases, one from Alexandria.", "No lower state came from starting with parallel or opposed spins."]}, "run_times": {"relaxation_and_ground_state": ["The learned potential PET-MAD, first guess at the structure, which DFT may not use (18 atoms): 12 s on 4 vCPUs (AMD EPYC).", "Our DFT code, r²SCAN single point (18 atoms, 36 k-points, spin-polarised): 18 s on 4 vCPUs (AMD EPYC).", "Our DFT code, r²SCAN single point, 11 runs: from 6 s (18 atoms, 120 k-points, light settings) to 22 s (36 atoms, 60 k-points, spin-polarised, light settings) on 16 vCPUs (AMD EPYC), summing to 2.7 min.", "Our DFT code, r²SCAN relaxation (18 atoms, 144 k-points, 6 steps): 28 s on 16 vCPUs (AMD EPYC).", "Our DFT code, r²SCAN single point with band energies (18 atoms, 180 k-points, bands at 232 k-points): 38 s on 16 vCPUs (AMD EPYC).", "Our DFT code, r²SCAN single point with density of states (18 atoms, 60 k-points, 480-point k-mesh for the density of states): 18 s on 16 vCPUs (AMD EPYC).", "Our DFT code, r²SCAN+SOC single point with density of states (18 atoms, 60 k-points, 480-point k-mesh for the density of states): 58 s on 16 vCPUs (AMD EPYC).", "Together these used 83 vCPU-minutes."]}}